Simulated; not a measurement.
{"formula": "Ti2Ni2AlBi", "space_group": "I-42d", "property": "point defect", "of": {"defect": "Ni vacancy"}, "method": {"name": "HSE06 supercell at one k-point, with the atoms held where r²SCAN left them after a search in PBEsol, and corrected for its size", "program": "VASP 6.6.1, with our DFT code for the band gap and the permittivities, our DFT code for the step to the valence-band top, and pydefect 0.10.1 for the correction", "known_error": "This sort of defect wasn't checked systematically, but donors' levels deeper than 0.1 eV were 0.3 eV from measured ones on average, and anion vacancies' 0.5 eV. Any check of this hybrid's levels against measurement, here or in the notes, used r²SCAN's step from the supercell's highest filled level to the valence-band top. None was repeated with the hybrid's own step, which is used here. That step is calculated in our DFT code, and is taken to be the same in VASP."}, "notes": ["Each charge's spin was chosen at a k-point that splits degenerate levels, and in PBEsol unless another came close there, so a higher one may be the true one.", "The remaining notes are on the crystal's structure and ground state.", "Without spin–orbit coupling, the gap in r²SCAN of a compound of Pb, Bi or Po can be far wider than the real one, as it is in PbTe and Bi₂Te₃."], "caution": "Some of these results are doubtful; see the notes after them.", "structure": {"cell": {"a": 5.872, "c": 11.739}, "sites": [["Ti", "8c", 0, 0, 0.2409], ["Ni", "8d", 0.2318, 0.25, 0.125], ["Al", "4a", 0, 0, 0], ["Bi", "4b", 0, 0, 0.5]], "relaxed_in": "r²SCAN", "starting_structure": "a calculated one from the Open Quantum Materials Database"}, "values": {"host_band_gap_eV": 0.66, "stable_charges": [2, 1, 0], "transition_levels": [{"charges": "+2/+1", "above_valence_band_eV": 0.14, "below_conduction_band_eV": 0.52}, {"charges": "+1/0", "above_valence_band_eV": 0.29, "below_conduction_band_eV": 0.37}]}, "ground_state": {"method": "r²SCAN", "program": "our DFT code", "energy_above_hull_meV_per_atom": 49, "magnetic_order": "none"}, "notes_on_the_results": {"notes": ["Charges from +4 to −2 were calculated, in a supercell of 60 atoms whose images lie 11.0 Å apart. There, at one mean-value k-point, away from Γ, VASP relaxed 15 defect structures with PBEsol, and then, with r²SCAN, the best at each charge that the defect held. A relaxation stops, often at its first step in the second functional, once it is predicted to gain under 4 meV more in the first or 8 meV in the second, and that gain is counted. One that runs out of steps may have up to 50 meV left. The size correction (after Kumagai and Oba) uses a static permittivity of 30.", "VASP then ran HSE06 on five of the defect's structures and on the perfect cell, with the atoms held. Those are the states that were stable in r²SCAN or might become so, and the hybrid hasn't tested any other charge. The valence-band top is the perfect cell's highest level, moved by HSE06's own step from its k-point to the true top, and the gap of 0.7 eV is HSE06's by our DFT code. These values leave out spin–orbit coupling, which hardly changes the ground state's gap. The step from the perfect cell's highest filled level to the valence-band top is 0.19 eV, by two HSE06 runs in our DFT code on r²SCAN's structures: the perfect supercell at its one k-point, and the crystal's own cell on a k-mesh. Having only one k-point shifts that level, usually downwards through the exact exchange, and counting the step from it cancels that error.", "As the Fermi level rises through the gap, the defect's charge goes from +2 to +1, then 0. (+2/+1) lies 0.14 eV above the valence-band top and 0.52 eV below the conduction-band bottom. (+1/0) lies 0.29 eV above the valence-band top and 0.37 eV below the conduction-band bottom. No negative state was found to be stable in the gap.", "Counting from the valence-band top, the study from r²SCAN's energies, in the same gap, has (+2/+1) at 0.16 eV; (+1/0) at 0.33 eV.", "At a charge of 0, its 4 nearest Ti (at first 2.42 to 2.67 Å away) move about 0.05 Å inwards, its 2 nearest Al (at first 2.48 Å away) move by under 0.05 Å on average, and its 2 nearest Bi (at first 2.61 Å away) move about 0.1 Å inwards. At a charge of +1, with one unpaired electron and 63% of the atoms' spin on four Ti, its 4 nearest Ti (at first 2.42 to 2.67 Å away) move by under 0.05 Å on average, its 2 nearest Al (at first 2.48 Å away) move about 0.05 Å outwards, and its 2 nearest Bi (at first 2.61 Å away) move about 0.1 Å inwards. At a charge of +2, with two unpaired electrons and 52% of the atoms' spin on two Ti, its 4 nearest Ti (at first 2.42 to 2.67 Å away) move about 0.05 Å outwards, its 2 nearest Al (at first 2.48 Å away) move about 0.1 Å outwards, and its 2 nearest Bi (at first 2.61 Å away) move about 0.1 Å inwards.", "That near the valence-band top, and at so high a charge, (+2/+1) may not lie in the gap at all, given the error of the correction for the cell's size.", "In r²SCAN another spin lay about as low at a charge of +2. The hybrid wasn't run with that spin, so such a charge may be more stable than it seems here.", "The charge +1 is stable by only 0.07 eV, which is within this method's error, so it may not be stable at all."]}, "run_times": {"this_property": ["Our DFT code, r²SCAN single point (12 atoms, 75 k-points): 6 s on 4 vCPUs (AMD EPYC).", "Our DFT code, HSE06 single point with band energies (12 atoms, 75 k-points, bands at 3 k-points): 64 s on 16 vCPUs (AMD EPYC).", "Our DFT code, r²SCAN single point with band energies (12 atoms, 5×5×5 k-mesh, bands at 4 k-points): 17 s on 4 vCPUs (Intel Xeon).", "Our DFT code, r²SCAN DFPT Γ-point phonons, permittivity and Born charges with their ground state (12 atoms, 200 k-points, further k-points of its own for the field's response): 92 s on 16 vCPUs (AMD EPYC).", "pydefect, finite-size charge corrections, 22 runs: 2 to 3 s each on 4 vCPUs, summing to 57 s.", "Our DFT code, HSE06 single point of the perfect supercell for the step to the valence-band top (60 atoms, 1 k-point): 39 s on 16 vCPUs (Intel Xeon).", "Our DFT code, HSE06 single point with band edges for the step to the valence-band top (12 atoms, 125 k-points): 46 s on 16 vCPUs (Intel Xeon).", "Its runs, timed or not, include those on the perfect crystal, and the semilocal search for the defect's structures."]}}